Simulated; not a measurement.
{"formula": "Ta4Nb2Zn3C3", "space_group": "C2/c", "property": "electric field gradients and quadrupole couplings", "method": {"name": "r²SCAN", "program": "dft", "known_error": "In our tests on 74 crystals, 83 quadrupole couplings of various elements lay typically 10% from the measured ones, and within 25% four times in five, though small ones can be far off."}, "notes": ["The gradients are for atoms at rest. Vzz is the tensor's principal value of largest size. A coupling is the size of eQVzz/h, for the isotope's tabulated quadrupole moment Q (Stone, IAEA, INDC(NDS)-0833, 2021). A site's number counts its element's sites in the structure's order.", "Spin–orbit coupling is left out, which can move the gradients at and beside Ta. In our tests it moved some heavy elements' by next to nothing, and Bi's in Bi₂Se₃ by over half."], "caution": "Some of these results are doubtful; see the notes after them.", "values": {"sites": {"Ta1": {"Vzz_1e21_V_per_m2": 7.94, "asymmetry": 0.04, "isotope": "181Ta", "quadrupole_coupling_size_MHz": 608, "highest_NQR_line_MHz": 130}, "Ta2": {"Vzz_1e21_V_per_m2": 8.04, "asymmetry": 0.03, "isotope": "181Ta", "quadrupole_coupling_size_MHz": 616, "highest_NQR_line_MHz": 132}, "Nb": {"Vzz_1e21_V_per_m2": 5.75, "asymmetry": 0.06, "Vzz_axis": "at 53° to its shortest bond (to C)", "isotope": "93Nb", "quadrupole_coupling_size_MHz": 44.5, "highest_NQR_line_MHz": 7.41}, "Zn1": {"Vzz_1e21_V_per_m2": -8.14, "asymmetry": 0.43, "isotope": "67Zn", "quadrupole_coupling_size_MHz": 24.0, "highest_NQR_line_MHz": 6.97}, "Zn2": {"Vzz_1e21_V_per_m2": -8.26, "asymmetry": 0.43, "isotope": "67Zn", "quadrupole_coupling_size_MHz": 24.4, "highest_NQR_line_MHz": 7.07}, "C1": {"Vzz_1e21_V_per_m2": 0.5, "asymmetry": 0.03}, "C2": {"Vzz_1e21_V_per_m2": -0.29, "asymmetry": 0.97}}}, "structure": {"cell": {"a": 9.342, "b": 5.392, "c": 14.005, "beta": 102.82}, "sites": [["Ta", "8f", 0.1121, 0.0859, 0.0873], ["Ta", "8f", 0.2222, 0.0823, 0.4127], ["Nb", "8f", 0.0514, 0.4175, 0.9072], ["Zn", "4e", 0, 0.9525, 0.25], ["Zn", "8f", 0.1849, 0.3987, 0.2506], ["C", "4c", 0.25, 0.25, 0], ["C", "8f", 0.0836, 0.2496, 0.5]], "relaxed_in": "r²SCAN", "starting_structure": "a calculated one from the Open Quantum Materials Database"}, "ground_state": {"method": "r²SCAN", "program": "dft", "energy_above_hull_meV_per_atom": 90, "magnetic_order": "none"}, "notes_on_the_results": {"notes": ["Among the atoms of Nb, Vzz lies along 2 different directions.", "By Löwdin's projections, Nb's d orbitals hold 4.27 electrons, and dxy + dx²−y² − (dxz + dyz)/2 − dz² is −0.04, with z along the axis of Vzz. These counts move charge from anions to cations, so they compare only between sites with like neighbours, and to about 0.03 electron. A positive imbalance makes Vzz more positive, but uneven p orbitals, which aren't counted, often outweigh it.", "At Ta1, Ta2, Zn1, Zn2, C1 and C2, a coarser mesh of k-points may change the gradient by up to a quarter, or by 0.04 × 10²¹ V/m² where it is small.", "Where the asymmetry is near 1, Vzz's sign and axis say little."]}, "run_times": {"this_property": ["r²SCAN single point with electric field gradients, 2 runs (24 atoms): 44 s (288 k-points) and 81 s (576 k-points) on 16 vCPUs (Intel Xeon).", "r²SCAN single point (24 atoms, 288 k-points): 20 s on 16 vCPUs (AMD EPYC).", "Together these used 39 vCPU-minutes."]}}